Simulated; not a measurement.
{"formula": "Fe2C", "space_group": "P-31m", "property": "electric field gradients and quadrupole couplings", "method": {"name": "r²SCAN", "program": "dft", "known_error": "In our tests on 74 crystals, none a known magnet or with a U, 83 quadrupole couplings lay typically 10% from the measured ones, but small ones can be far off, and in four salts with nearly degenerate d orbitals Fe's Mössbauer splittings were mostly 1.6 to 3 times too large."}, "notes": ["The gradients are for atoms at rest. Vzz is the tensor's principal value of largest size. A site's number counts its element's sites in the structure's order.", "The gradients are those of the magnetic state, whose order, uneven filling of the orbitals or slight distortion can give a site a gradient or an asymmetry that the structure's symmetry forbids. Where it makes a site's atoms differ, the largest is given.", "The remaining notes are on the crystal's structure and ground state.", "r²SCAN puts the magnetic metals Cr, Fe and Co too low in energy beside many of their compounds, so one that has been made can seem unstable, most of all where that element is among its competing phases.", "r²SCAN can give a metal moments that are too large, or that the real one lacks, and can choose the wrong order."], "caution": "Some of these results are doubtful; see the notes after them.", "values": {"sites": {"Fe": {"Vzz_1e21_V_per_m2": -2.05, "asymmetry": 0.11}, "C1": {"Vzz_1e21_V_per_m2": 0.28, "asymmetry": 0.0, "Vzz_axis": "along c"}, "C2": {"Vzz_1e21_V_per_m2": 0.22, "asymmetry": 0.0, "Vzz_axis": "along c"}}}, "structure": {"cell": {"a": 4.842, "c": 4.214}, "sites": [["Fe", "6k", 0.342, 0, 0.244], ["C", "1a", 0, 0, 0], ["C", "2d", "1/3", "2/3", 0.5]], "relaxed_in": "r²SCAN", "starting_structure": "a calculated one from the Alexandria database"}, "ground_state": {"method": "r²SCAN", "program": "dft", "energy_above_hull_meV_per_atom": 199, "magnetic_order": "ferromagnetic", "kind_of_order_is_decided_in_this_method": false}, "notes_on_the_results": {"notes": ["By Löwdin's projections, C1's p orbital along the axis of Vzz holds 1.20 electrons, and the two across it 1.21 each on average; C2's p orbital along the axis of Vzz holds 1.19 electrons, and the two across it 1.18 each on average. These counts move charge from anions to cations, so they compare only between sites with like neighbours, and to about 0.03 electron. In our tests an imbalance of under 0.2 electron followed the gradient poorly.", "At Fe, a coarser mesh of k-points may change the gradient by up to a quarter, or by 0.04 × 10²¹ V/m² where it is small.", "The remaining notes are on the crystal's structure and ground state.", "The magnetic order is undecided, since the lowest states are too close to rank with confidence."]}, "run_times": {"this_property": ["r²SCAN single point with electric field gradients, 2 runs (9 atoms, spin-polarised): 37 s (2,535 k-points) and 69 s (5,491 k-points) on 16 vCPUs (Intel Xeon).", "r²SCAN single point (9 atoms, 1,200 k-points, spin-polarised): 33 s on 16 vCPUs (Intel Xeon).", "Together these used 37 vCPU-minutes."]}}